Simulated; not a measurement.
{"formula": "Rb2CdNiF6", "space_group": "Fm-3m", "property": "refractive index and optical absorption", "method": {"name": "r²SCAN+U by independent particles, moved to HSE06's gap, without excitons, local fields, phonons or spin–orbit coupling", "program": "dft", "known_error": "We have no test on magnets, and in our tests on 54 other crystals with direct gaps over 1.2 eV, it missed the refractive index measured below the gap by 3% on average."}, "notes": ["In a magnet one shift for all transitions is crude, and those within an ion's own shell, which colour many such crystals, are missing. Its magnetic order, with its orbitals, has less symmetry than the given structure, and so adds to any difference between polarisations. Domains, or warmth, would average that part out.", "The onsets share the error of HSE06's gap. In our tests on 44 magnetic insulators of 3d metals, HSE06 missed the measured gap, mostly an edge of absorption, by 0.7 eV on average, and was usually too wide.", "The remaining notes are on the crystal's structure and ground state.", "In our tests on five chlorides and bromides, the gap in r²SCAN with a U was up to 1.5 eV too narrow. We have tested no fluoride, whose gap may be several eV too narrow.", "r²SCAN+U can choose the wrong magnetic order, or give one to a crystal that really has none."], "caution": "The crystal's structure or ground state is in some doubt; see the notes after the results.", "values": {"refractive_index_at_long_wavelengths": 1.53, "electronic_permittivity": 2.33, "refractive_index_at_589_nm": 1.54, "abbe_number": 74, "onset_of_direct_absorption_at_1_per_μm_eV": 6.21, "onset_above_band_gap_eV": 0.75, "onset_of_direct_absorption_at_10_per_μm_eV": 7.6, "direct_absorption_at_589_nm_per_μm": 0, "efficiency_of_an_ideal_solar_cell_0.5_μm_thick_by_direct_absorption_percent": 0.0}, "structure": {"cell": {"a": 8.472}, "sites": [["Rb", "8c", 0.25, 0.25, 0.25], ["Cd", "4a", 0, 0, 0], ["Ni", "4b", 0.5, 0.5, 0.5], ["F", "24e", 0.2619, 0, 0]], "relaxed_in": "r²SCAN+U (U = 2.4 eV on Ni)", "starting_structure": "a calculated one from the Alexandria database"}, "ground_state": {"method": "r²SCAN+U", "program": "dft", "energy_above_hull_meV_per_atom": 0, "magnetic_order": "antiferromagnetic"}, "notes_on_the_results": {"notes": ["Every transition is moved up by 1.17 eV, which makes the least direct gap 5.46 eV, as in HSE06. That is also its band gap.", "The transition across r²SCAN+U's least direct gap is forbidden or nearly so: its Kane energy 2|p|²/m is under 0.01 eV. The first transition at that point whose mean Kane energy is 1 eV or more lies 1.97 eV higher.", "Direct absorption that is under 1 per μm, but can still matter in a thick piece, begins at the least direct gap of 5.46 eV.", "Some polarisation reaches 1 per μm at 6.16 eV, and at 6.30 eV all of them do, a spread of 0.13 eV.", "Up to 12 eV, the mean ε₂, smoothed by 0.1 eV, has peaks of 0.36 at 6.9 eV, 1.8 at 7.9 eV, 1.4 at 9.7 eV and 1.3 at 11.3 eV.", "The remaining notes are on the crystal's structure and ground state.", "In rougher runs, whose k-points may differ, another magnetic order lies only 1.0 meV per Ni above the one that is given, and has a gap in r²SCAN+U that is about 0.3 eV wider."]}, "run_times": {"this_property": ["HSE06 single point with band energies (20 atoms, 32 k-points, bands at 2 k-points, spin-polarised): 27 s on 16 vCPUs (AMD EPYC).", "r²SCAN+U single point with independent-particle optics (20 atoms, 216 k-points, 172 bands, k·p interpolation between the k-points, spin-polarised): 53 s on 16 vCPUs (AMD EPYC).", "r²SCAN+U single point with independent-particle optics (20 atoms, 216 k-points, 1 k-point for the optics, 46 empty bands, spin-polarised): 32 s on 16 vCPUs (AMD EPYC).", "Together these used 30 vCPU-minutes."]}}